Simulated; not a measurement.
{"material": "amorphous Al₉₄Mg₆ oxynitride with 50% N", "nominal_atomic_percent": {"Al": 43.2, "Mg": 2.76, "N": 27.02, "O": 27.02}, "how_its_cells_were_made": "The learned potential PET-MAD-S 1.6 cooled 6 melts of about 99 atoms (starting temperature 3300 to 3900 K) at 73 to 250 K/ps, with its pressure corrected to DFT's, to 45% of their starting temperature, and then to 300 K in a few ps. VASP, in r²SCAN+rVV10 without spin, then relaxed each glass's atoms and volume at 0 K. Springs kept the hot anions from pairing. So fast a quench leaves more disorder than a real glass has, and the composition may really crystallise or unmix.", "cell": "Number 4 of 6. One cell's values scatter about the glass's.", "atoms_in_the_cell": {"Al": 42, "Mg": 2, "N": 26, "O": 26}, "structure": {"method": "A learned potential's quench, last relaxed in r²SCAN+rVV10 by our DFT code.", "cubic_cell_side_angstrom": 10.332, "positions_angstrom": {"Al": [[0.3, 1.88, 9.46], [6.08, 2.77, 4.41], [4.94, 8.29, 0.6], [6.97, 2.56, 2.13], [1.96, 8.28, 10.31], [6.74, 10.28, 5.32], [6.76, 3.28, 6.71], [4.82, 7.85, 6.51], [9.51, 1.47, 1.94], [1.87, 0.3, 0.91], [0.26, 4.61, 2.6], [1.13, 1.87, 6.47], [8.74, 3.8, 8.27], [6.91, 6.06, 7.67], [6.49, 6.02, 4.69], [6.14, 9.98, 8.17], [9.98, 0.0, 4.66], [7.57, 1.4, 9.91], [7.8, 9.9, 2.36], [9.48, 6.32, 5.17], [9.21, 3.04, 4.85], [8.88, 1.04, 7.05], [6.11, 5.56, 1.83], [1.18, 4.87, 5.82], [5.86, 3.74, 9.8], [4.31, 1.67, 6.79], [2.81, 3.32, 0.72], [8.68, 7.02, 2.39], [3.96, 5.97, 9.23], [7.42, 7.91, 10.09], [9.85, 6.57, 8.35], [7.94, 8.31, 6.69], [4.26, 0.75, 2.61], [1.09, 8.23, 3.2], [0.58, 5.67, 0.18], [2.59, 3.85, 8.33], [3.11, 6.03, 1.68], [3.68, 6.24, 4.11], [2.72, 9.86, 5.3], [4.41, 4.91, 6.43], [2.96, 9.99, 7.91], [8.78, 4.31, 0.63]], "Mg": [[4.34, 0.8, 10.21], [2.15, 6.94, 6.95]], "N": [[0.12, 1.7, 5.0], [8.57, 2.88, 6.68], [2.65, 0.93, 6.55], [6.96, 4.09, 1.0], [5.03, 6.34, 7.66], [6.21, 9.03, 6.65], [0.24, 6.39, 6.65], [3.07, 1.6, 1.4], [8.64, 9.9, 5.92], [2.44, 9.9, 9.62], [9.59, 5.78, 1.51], [5.95, 1.65, 5.94], [7.76, 6.58, 5.92], [9.69, 4.95, 9.3], [4.53, 5.52, 2.66], [10.22, 4.68, 4.45], [5.88, 4.37, 5.41], [2.89, 5.47, 5.56], [6.92, 4.29, 8.3], [1.77, 4.79, 1.37], [7.79, 1.08, 1.32], [4.1, 4.24, 9.96], [3.17, 8.62, 6.69], [3.47, 7.22, 0.24], [7.78, 2.78, 3.75], [8.13, 7.41, 8.46]], "O": [[5.38, 2.14, 2.89], [4.77, 9.82, 1.42], [1.44, 8.99, 1.6], [0.67, 7.27, 9.65], [9.47, 10.32, 2.97], [2.36, 7.01, 3.13], [2.42, 5.6, 8.42], [3.78, 10.31, 4.06], [8.92, 2.55, 9.59], [9.79, 3.2, 1.78], [5.93, 1.97, 9.83], [4.59, 0.51, 8.2], [8.16, 8.42, 1.36], [9.79, 7.5, 3.71], [6.07, 9.03, 9.66], [6.74, 9.77, 3.68], [1.35, 3.54, 6.99], [0.14, 1.16, 7.87], [6.17, 6.9, 0.59], [7.71, 0.49, 8.4], [0.26, 0.96, 0.61], [7.24, 6.24, 3.09], [1.78, 2.83, 9.55], [1.17, 9.33, 4.57], [4.03, 3.36, 7.31], [5.05, 7.08, 4.91]]}}, "density": {"method": "The volume that VASP's r²SCAN+rVV10 gave after the learned potential's quench.", "known_error": "It was 4% from the measured density (root mean square) in 45 oxide glasses and dense films.", "g_per_cm3": 2.95}, "thermal_conductivity": {"method": "Calculated by the harmonic theory of Allen and Feldman, in r²SCAN+rVV10 without spin, by our plane-wave PAW DFT code. That relaxed the cell's atoms again at its volume, to 0.003 eV/Å, and found its force constants by perturbation theory, at 500 eV and Γ. They were interpolated to 4×4×4 wavevectors, with the long-ranged forces of the Born charges. A mode's diffusivity sums its couplings to the others by the heat flux, and we gave that sum's delta function a Gaussian's standard deviation of 1.7 meV, which is four spacings of the lower half of the modes. The modes have Bose–Einstein statistics, and the structure is frozen at every temperature. Anharmonicity, the long free paths of sound waves, any electrons' heat and a film's interfaces are left out.", "known_error": "It usually reads low, and it failed its check on films. For about 55 bulk oxide glasses at room temperature, it gave a median 0.8 of the measured value, and 0.65 to 1.1 for eight in ten. About a quarter of those were measured as diffusivities, which we multiplied by our own heat capacities. For 19 oxide and nitride films the median was 0.8 too, but that range was 0.5 to 1.6, and it predicted the changes between one laboratory's films no better than assuming none. In–Zn and In–Ga–Zn oxides read 0.45 to 0.75, and no oxide of Hf or Zr could be checked. Other temperatures are nearly unchecked, and the cold values can be much lower still, as Si₃N₄'s was at 100 K.", "cautions": ["Some of these results are doubtful; see the notes after them."], "at_300_k_w_per_m_k": 1.49, "along_x_y_and_z_at_300_k_w_per_m_k": [1.47, 1.4, 1.62], "by_temperature_w_per_m_k": {"100 K": 0.559, "150 K": 0.904, "200 K": 1.16, "250 K": 1.36, "300 K": 1.49, "400 K": 1.67, "500 K": 1.77, "600 K": 1.84}, "notes_on_the_results": {"cautions": ["In this cell, halving or doubling the Gaussian changes the value at 100 K by 16%."]}}, "dielectric_response": {"method": "Perturbation theory in r²SCAN+rVV10 by our DFT code, on a shifted 2×2×2 mesh, with the ions' part from the harmonic modes at Γ. One soft mode can dominate that part in a cell.", "known_error": "These weren't themselves checked against measurements. In 356 oxide cells both constants were a median 2% above those of a method in VASP, whose static constant erred by about 25% against measured oxides. That one was 1.6 to 1.8 times too high for five of nine films with much La or Zr, and only 0.4 to 0.6 of the four highest measured constants, those of Nb₂O₅, SrTa₂O₆, LaLuO₃ and a bismuth borate.", "electronic_dielectric_constant": 3.46, "static_dielectric_constant": 8.16, "mean_born_charges_e": {"Al": 2.59, "Mg": 1.93, "N": -2.32, "O": -2.02}}, "notes_on_the_results": {"remarks": ["1 of the 6 melts showed Bragg peaks at first, and ended amorphous only when cooled again, faster."]}, "run_times": ["r²SCAN+rVV10 relaxation, perturbation theory with a field and Allen–Feldman sums in our DFT code (96 atoms): 333 s on 16 vCPUs (AMD EPYC)."]}